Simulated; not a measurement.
{"formula": "SrPd2Sb2", "space_group": "P4/nmm", "property": "dilute substitutional solute", "of": {"solute": "Te"}, "method": {"name": "r²SCAN supercell, relaxed in a fixed cell and corrected for its strain", "program": "dft", "known_error": "In pure non-magnetic metals, plain r²SCAN missed 22 measured heats of solution by 0.13 eV on average and up to 0.5, 32 changes of volume by 0.6 Å³ and up to 3.8, with transition metals' the worst, and 18 bindings with a vacancy by 0.07 eV and up to 0.2, and all three heats at saturation were 0.3 to 0.7 eV too high; no compound was checked."}, "notes": ["One atom of Te took the place of one of Sb or Pd or Sr in a supercell of 50 atoms that repeats every 10.4 Å, and the atoms were relaxed in the fixed cell. Each of five unlike sites was calculated.", "An element's sites are numbered in the order in which the structure lists them.", "The values leave out spin–orbit coupling."], "values": {"replaces": "Sb", "site": ["Sb", "2c", 0.25, 0.25, 0.8735], "heat_of_solution_from_its_element_eV": -0.93, "chemical_potential_of_the_replaced_atom_for_that_heat_from_its_element_eV": -0.63, "heat_of_solution_at_saturation_eV": 0.99, "change_of_volume_Å3_per_solute_atom": 4.9}, "structure": {"origin_choice": 2, "cell": {"a": 4.667, "c": 10.771}, "sites": [["Sr", "2c", 0.25, 0.25, 0.2407], ["Pd", "2a", 0.75, 0.25, 0], ["Pd", "2c", 0.25, 0.25, 0.6279], ["Sb", "2b", 0.75, 0.25, 0.5], ["Sb", "2c", 0.25, 0.25, 0.8735]], "relaxed_in": "r²SCAN", "starting_structure": "a calculated one from the Materials Project"}, "ground_state": {"method": "r²SCAN", "program": "dft", "energy_above_hull_meV_per_atom": 0, "magnetic_order": "none"}, "notes_on_the_results": {"notes": ["Its heat of solution on Sb2 is −0.93 eV, counted from trigonal Te (space group P3_121), so dissolving it gives off heat. That is for the growth of the host that favours the solute most, with a chemical potential, counted from the element at 0 K, of −0.63 eV for Sb, in equilibrium with solid SrPd₃Sb₂ from Alexandria and solid Sr₃Pd₄Sb₄ from Alexandria. The heat would be −0.62 eV on Sb1, 0.80 eV on Pd2, 0.93 eV on Sr and 1.08 eV on Pd1, in the growth that favours each. So those differences needn't be site preferences. The Te prefers the site of Sb2 to that of Pd2 by 2.10 eV where the host is grown poorest in Sb, the site of Sb2 to that of Pd2 by 1.19 eV where it is poorest in Pd, and the site of Sb2 to that of Sr by 1.61 eV where it is poorest in Sr. At saturation the heat on Sb2 is 0.99 eV, with chemical potentials, counted from the elements at 0 K, of −1.66 eV for Te and −0.37 eV for Sb, in equilibrium with solid PdSb from the Materials Project, solid SrTe from the Materials Project and solid Sr₂Pd₁₂Sb₇ (structure by analogy). That heat depends on how stable solid Sr₂Pd₁₂Sb₇ really is, for which only a predicted structure was used. The higher the heat at saturation, the less dissolves.", "With the Te on Sb2, relaxing moves the nearest atoms: 5 Pd by 0.01 to 0.28 Å outwards. The Te ends 0.05 Å off the site, and as nearest neighbours has 5 Pd at 2.70 to 2.96 Å. By the cell's stress and the host's bulk modulus, each atom of Te would swell the crystal by 4.9 Å³, or 21% of a mean atom's volume. This state has no moments, and no run started with one on the solute.", "On Sb1 the Te would change the volume by +2.3 Å³, and has 4 Pd at 2.74 Å. On Pd2 it would change the volume by +25.9 Å³, ends 1.23 Å off the site, and has 1 Sb at 2.69 Å. On Sr it would change the volume by +3.8 Å³, ends 0.85 Å off the site, and has 4 Pd at 2.73 Å. On Pd1 it would change the volume by +19.3 Å³, and has 2 Pd at 2.76 Å and 4 Sb at 2.86 to 3.30 Å.", "No site between the atoms was calculated. Each cell was relaxed again after the Te had been pushed 0.3 Å off its place, so that no symmetry could hold it. That gained no more than 0.02 eV. A lower form may still have been missed. Zero-point motion and the entropy of vibrations are left out."]}, "run_times": {"this_property": ["Choice of a supercell: 3 s on 16 vCPUs (AMD EPYC).", "r²SCAN single point, 3 runs (10 atoms, 720 k-points): 96 s to 1.8 min each on 4 vCPUs (AMD EPYC), summing to 5.2 min.", "r²SCAN single point, 15 runs (50 atoms): from 83 s (18 k-points, spin-polarised) to 6.5 min (144 k-points) on 16 vCPUs, summing to 62 min.", "r²SCAN relaxation in a fixed cell, 15 runs (50 atoms, 18 k-points): from 64 s (4 steps) to 2.5 min (9 steps) on 16 vCPUs (AMD EPYC), summing to 23 min.", "Together these used 23 vCPU-hours.", "Its runs, timed or not, include those on the perfect crystal, but not any shared ones behind its elements' energies and its competing phases."]}}